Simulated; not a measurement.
{"formula": "Tl2InAlF6", "space_group": "R-3", "property": "spin–orbit splittings at the band edges", "method": {"name": "r²SCAN with spin–orbit coupling", "program": "dft", "known_error": "In our tests on 11 semiconductors with no atom heavier than tellurium, r²SCAN's split-off energies were typically 5% under the measured ones (in Carrier and Wei, arXiv:cond-mat/0403409), while its gaps are usually too narrow, and its spin splittings have had only one test against measurement (Sakano et al., arXiv:1205.3005)."}, "notes": ["The bands, and so the gap, were made self-consistent with spin–orbit coupling, with no atom moved.", "The crystal has an inversion, which with time reversal keeps every level twofold, so no band's spins are split.", "Coordinates of k are in the reciprocal axes of the conventional cell.", "The remaining notes are on the crystal's structure and ground state.", "Without spin–orbit coupling, the gap in r²SCAN of a halide of Tl or Pb is typically about 10% too narrow.", "With spin–orbit coupling a gap in r²SCAN is usually too narrow, so it needn't be nearer the real one than the gap without."], "values": {"r²SCAN_gap_without_the_coupling_eV": 3.09, "r²SCAN_gap_with_the_coupling_eV": 2.89, "valence_top_at": "Γ", "conduction_bottom_at": "near k = (0.74, −0.5, 0.46)", "valence_spin_splitting_meV": 0, "valence_spin_splitting_coefficient_α_eV_Å": 0, "conduction_spin_splitting_meV": 0, "conduction_spin_splitting_coefficient_α_eV_Å": 0}, "structure": {"cell": {"a": 6.436, "c": 14.138}, "sites": [["Tl", "6c", 0, 0, 0.2533], ["In", "3a", 0, 0, 0], ["Al", "3b", 0, 0, 0.5], ["F", "18f", 0.0605, 0.2535, 0.5753]], "relaxed_in": "r²SCAN", "starting_structure": "a calculated one from the Alexandria database"}, "ground_state": {"method": "r²SCAN", "program": "dft", "energy_above_hull_meV_per_atom": 46, "magnetic_order": "none"}, "notes_on_the_results": {"notes": ["Without the coupling, neither edge is a threefold level that lies clear of the other bands, so no split-off energy is given."]}, "run_times": {"this_property": ["r²SCAN+SOC single point with band energies (10 atoms, 4×4×4 k-mesh, with a search for the band edges over many further k-points): 8 s on 16 vCPUs (Intel Xeon)."]}}